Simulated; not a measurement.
{"material": "amorphous In₇₁Ga₁₆Si₁₃ oxide", "family": "amorphous oxide semiconductors", "design": {"base": "In", "second": "Ga", "second_percent": 16, "third": "Si", "third_percent": 13, "fourth": null, "fourth_percent": 0}, "nominal_atomic_percent": {"Ga": 6.24, "In": 27.68, "O": 61.01, "Si": 5.07}, "method": "The learned potential PET-MAD-S 1.6 cooled 6 melts of about 100 atoms (starting temperature 3200 to 3900 K) at 70 to 85 K/ps, with its pressure corrected to DFT's, to 45% of their starting temperature, and then to 300 K in a few ps. r²SCAN+rVV10 then relaxed each glass's atoms and volume at 0 K. Springs kept the hot anions from pairing. So fast a quench leaves more disorder than a real glass has, and the composition may really crystallise or unmix. VASP then calculated the cells in r²SCAN+rVV10 at one k-point, without spin. A cell counts as relaxed if no force is over 0.15 eV/Å. A learned potential proposes how the ions follow a strain or a field, and directions in which it slides are pinned. That can leave one cell's modulus a fifth too high. The moduli are Voigt's averages, an upper bound. Neighbours are counted within 1.32 times the cation's usual distance to its three nearest anions, and their means are over the cations. The mean bond length averages each kind of bond's median. The formation energy is from the elements' crystals and molecules, whose runs had their own cutoff and k-meshes, with no correction. The electrons' responses are plain r²SCAN's. ε∞ is from our DFT code, by perturbation theory on a 3×3×3 mesh, with the cells as VASP had relaxed them. The ions' part of κ is VASP's, with Born charges from a finite field at one k-point. The spectrum is VASP's, of independent electrons on a 3×3×3 mesh, with the empty bands raised by HSE06's shift. Tauc's line is fitted where α is 30,000 to 200,000 per cm, and no gap is given where it ends well below the cells' lowest transitions. The index is at 633 nm, from our DFT code's ε∞, with that spectrum's dispersion.", "check_against_measurements": {"summary": "Against measurements on dense films and bulk glasses of oxides and oxynitrides, this method's mean error, and its root-mean-square error in a change, were: density 1% low and 5% (45 cases); Young's modulus 18% low and 21% (29 cases); index 1% high and 3% (34 cases); dielectric constant κ 3% low and 37% (76 cases); Tauc gap 13% low and 23% (31 cases, and 1 with no value). Over amorphous materials of all sorts, they were 1% high and 2% for 50 bond lengths, and 1% high and 13% for 53 coordination numbers. No formation energy or thermal conductivity was compared. Those cases had ε∞ from VASP's finite field at one k-point, so the index and κ with our DFT code's ε∞ haven't been compared with measurements.", "properties": {"density": {"bar": "met", "least_change_taken_as_resolved": "12%"}, "Young's modulus": {"bar": "missed, with an error in a change of 21% (23% among films), against a bar of 11% and 64% for predicting no change", "least_change_taken_as_resolved": "26%"}, "refractive index": {"bar": "missed, with an error in a change of 4.1% among films, against a bar of 3.5% and 19% for predicting no change", "least_change_taken_as_resolved": "7%"}, "dielectric constant κ": {"bar": "missed, with an error in a change of 37% (45% among films), against a bar of 15% and 90% for predicting no change", "least_change_taken_as_resolved": "57%"}, "mean bond length": {"bar": "missed, with an error in a change of 2.7% among films, against a bar of 2% and 22% for predicting no change", "least_change_taken_as_resolved": "4%"}, "mean coordination number": {"bar": "missed, with an error in a change of 13% (15% among films), against a bar of 10% and 69% for predicting no change", "least_change_taken_as_resolved": "17%"}}}, "density_g_per_cm3": {"mean": 6.093, "standard_error": 0.033, "cells": 6}, "youngs_modulus_gpa": {"mean": 101.072, "standard_error": 5.992, "cells": 5}, "refractive_index": {"mean": 2.05, "standard_error": 0.009, "cells": 4}, "static_dielectric_constant": {"mean": 14.444, "standard_error": 0.215, "cells": 4}, "mean_coordination": {"mean": 5.261, "standard_error": 0.054, "cells": 6}, "mean_bond_length_angstrom": {"mean": 2.064, "standard_error": 0.005, "cells": 6}, "formation_energy_ev_per_atom": {"mean": -1.997, "standard_error": 0.005, "cells": 6}, "reuss_lower_bound_on_youngs_modulus_gpa": 82.07, "neighbours": {"Ga": {"O": {"number": 4.658, "median_distance_angstrom": 1.901}}, "In": {"O": {"number": 5.62, "median_distance_angstrom": 2.151}}, "O": {"Ga": {"number": 0.484, "median_distance_angstrom": 1.901}, "In": {"number": 2.549, "median_distance_angstrom": 2.151}, "Si": {"number": 0.331, "median_distance_angstrom": 1.633}}, "Si": {"O": {"number": 4.033, "median_distance_angstrom": 1.633}}}, "notes_on_the_results": {"remarks": ["Cell 3 gave no elastic constants. They came out unstable, which this method's noise can cause.", "HSE06's highest filled and lowest empty levels at Γ, which may be a defect's, lie 2.60, 2.32, 2.85, 2.51 eV apart in the cells. It puts the six levels on each side of the gap 1.11 eV further apart, on average, than r²SCAN does.", "No Tauc gap is given, since the fitted line ends below the cells' lowest transitions.", "The cells' own indices are 2.052, 2.071, 2.029, 2.049, and those cells' mean density is 6.126 g/cm³."]}, "run_times": ["r²SCAN response to a field in our DFT code, 4 runs (100 atoms): 26 to 35 s each on one H100."]}